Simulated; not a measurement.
{"formula": "KAg2SbS4", "space_group": "I-42m", "property": "an insulator's optical gap, which is its quasiparticle gap less the exciton's binding", "method": {"name": "G₀W₀ with the Wannier–Mott model, starting from the crystal as relaxed in r²SCAN+rVV10", "program": "dft", "as_run": ["Optical gap by G₀W₀, with the Wannier–Mott model in place of the Bethe–Salpeter equation, in the DFT code, from r²SCAN's states on its structure from r²SCAN+rVV10. Spin–orbit coupling, phonons and the ions' screening are left out."], "by_quantity": ["optical gap: G₀W₀ and the Wannier–Mott model, for the lowest exciton, which may be dark or indirect; estimated for the indirect exciton, with the direct one at 2.34 eV, and with the binding by the Wannier–Mott model"], "in_general": "The lowest singlet exciton's binding energy is taken off G₀W₀'s gap from r²SCAN. Spin–orbit coupling, phonons and the ions' screening are left out. The result missed 45 measured optical gaps above 3 eV by 0.4 eV on average, against HSE06's 0.8. It averaged 0.3 eV too low above 5 eV. Those tests extrapolated the basis, where this calculation takes the DFT code's correction for it, and their errors needn't hold where compact d or f levels form a band edge. The DFT code calculates the quasiparticle levels and solves the equation. Our own scripts extrapolate both in k-points, apply the DFT code's correction for the incomplete basis, subtract the binding from the gap, and use the Wannier–Mott formula for an exciton that is too wide.", "caveats": ["No parameter was fitted to measurement, but r²SCAN is G₀W₀'s usual start here because it came nearest to measured gaps in tests, which may have included this crystal."]}, "notes": ["Optical gap by G₀W₀, with the Wannier–Mott model in place of the Bethe–Salpeter equation, in the DFT code, from r²SCAN's states on its structure from r²SCAN+rVV10. Spin–orbit coupling, phonons and the ions' screening are left out."], "caution": "Some of these results are doubtful; see the notes after them.", "structure": {"cell": {"a": 6.865, "c": 8.349}, "sites": [["K", "2a", 0, 0, 0], ["Ag", "4d", 0, 0.5, 0.25], ["Sb", "2b", 0, 0, 0.5], ["S", "8i", 0.1996, 0.1996, 0.3409]], "relaxed_in": "r²SCAN+rVV10", "starting_structure": "a measured one from the Crystallography Open Database"}, "values": {"optical_gap_by_G₀W₀_and_the_Wannier–Mott_model_in_eV": "1.45 (estimated for the indirect exciton, with the direct one at 2.34 eV, and with the binding by the Wannier–Mott model)", "energy_of_the_lowest_direct_exciton_by_G₀W₀_and_the_Wannier–Mott_model_in_eV": 2.34, "excess_of_the_least_direct_gap_over_the_band_gap_by_G₀W₀_before_the_exciton_in_eV": 0.88, "binding_energy_of_the_exciton_that_the_optical_gap_counts_in_eV": "0.13 (by the Wannier–Mott model)", "band_gap_by_G₀W₀_before_the_exciton_in_eV": 1.58, "is_found_to_have_a_dark_or_weak_lowest_exciton_with_no_bright_line_within_0.4_eV_(counted_as_no_if_its_brightness_isn't_calculated)": false}, "notes_on_the_results": {"notes": ["Band gap by G₀W₀: 1.58 eV, indirect, from the zone-boundary point k = (0, 0, 1) to Γ. The least direct gap is 2.47 eV, at the zone-boundary point k = (0, 0, 1). Here k is in the reciprocal axes of the conventional cell.", "The exciton is too wide for the equation's k-meshes, so its binding there isn't settled. The Wannier–Mott model stands in, with r²SCAN's masses and an electronic permittivity of 6.07 by perturbation theory. It gives a binding energy of 0.13 eV. The exciton's brightness isn't calculated.", "Optical gap: 1.45 eV, with a numerical error of about 0.26 eV. That error's share from the basis isn't measured for this crystal, but is taken as 40% of G₀W₀'s correction for it, and at least 0.25 eV. The optical gap is an estimate of the indirect exciton's energy. Only the direct exciton is calculated, which lies at 2.34 eV, and the indirect one is taken to be bound as strongly. Light makes an indirect exciton only with a phonon, so absorption begins weakly.", "The compact d levels of Ag converge very slowly with the basis in GW, so where they form a band edge, the gap rests on the DFT code's correction for that basis, and may be off by a few tenths of an eV. Spin–orbit coupling changes r²SCAN's gap by under 0.02 eV, which isn't included."], "on_the_method": {"caveats": ["The exciton is too wide for the equation's k-meshes, so its binding there isn't settled. The Wannier–Mott model stands in, with r²SCAN's masses and an electronic permittivity of 6.07 by perturbation theory. It gives a binding energy of 0.13 eV.", "The optical gap is an estimate of the indirect exciton's energy.", "The compact d levels of Ag converge very slowly with the basis in GW, so where they form a band edge, the gap rests on the DFT code's correction for that basis, and may be off by a few tenths of an eV."], "uncertainty_of_the_calculation": {"optical gap": "0.26 eV"}}}, "run_times": {"this_calculation": ["G₀W₀@r²SCAN quasiparticle energies with their ground state (8 atoms, 32 k-points, 490 bands, 100 eV screening cutoff): 40 s on 4 vCPUs (Intel Xeon).", "G₀W₀@r²SCAN quasiparticle energies with their ground state (8 atoms, 4×4×4 k-mesh, 490 bands, 100 eV screening cutoff): 16 s on 16 vCPUs (AMD EPYC).", "G₀W₀@r²SCAN quasiparticle energies without the basis correction, with their ground state (8 atoms, 4×4×4 k-mesh, 490 bands, 100 eV screening cutoff): 51 s on 4 vCPUs (Intel Xeon).", "G₀W₀@r²SCAN quasiparticle energies with the basis correction, with their ground state (8 atoms, 4×4×4 k-mesh, 292 bands, 100 eV screening cutoff): 53 s on 4 vCPUs (Intel Xeon).", "r²SCAN+rVV10 single point with band energies (8 atoms, 5×5×5 k-mesh, bands at 8 k-points): 13 s on 4 vCPUs (Intel Xeon).", "r²SCAN single point, 2 runs (8 atoms): 14 s (75 k-points) and 22 s (192 k-points) on 4 vCPUs (Intel Xeon).", "r²SCAN single point with band energies, 5 runs (8 atoms): from 11 s (5×5×5 k-mesh, bands at 6 k-points) to 30 s (192 k-points, bands at 53 k-points) on 4 vCPUs (Intel Xeon), summing to 1.7 min.", "r²SCAN DFPT permittivity and Born charges with their ground state (8 atoms, 6×6×6 k-mesh, 6×6×6 k-mesh for the field's response in a reduced basis, 640-point k-mesh for the sum of the electric susceptibility): 2.1 min on 16 vCPUs (Intel Xeon).", "BSE@r²SCAN singlet and triplet excitons with their ground state and RPA screening, 4 runs (8 atoms, 5 valence and 1 conduction band, 158 empty bands in the screening, 50 eV screening cutoff): from 16 s (32 k-points) to 95 s (6×6×6 k-mesh) on 16 vCPUs, summing to 3.2 min.", "r²SCAN+SOC single point with band energies (8 atoms, 72 k-points, with a search for the band edges over many further k-points): 51 s on 16 vCPUs (Intel Xeon).", "Together these used 2.0 vCPU-hours."]}}